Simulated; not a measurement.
{"material": "amorphous SiO₂/largely crystalline HfO₂ with an oxide layer of 75% B and 25% Nb", "family": "dipole layers between amorphous silica and largely crystalline hafnia", "design": {"dopant": "Nb", "codopant": "B", "share": 75}, "added_cations_1e14_per_cm2": {"B": 5.44, "Nb": 1.81}, "method": "Learned potentials made this structure. NEP89 quenched the two films, and PET-MAD relaxed them, and then, with every mass set to 25 u, melted the middle of the stack at 5000 K, held it at 3200 K for 4.5 ps, cooled it to 1400 K in 9 ps and then to 100 K, and relaxed it. r²SCAN at 500 eV (PAW, Γ point, dipole correction) then relaxed it for up to 12 steps, towards 0.12 eV/Å. Atoms tagged 0 stayed where the potentials put them, and those tagged 2 moved as one body. The undoped stacks' and crystalline oxides' values were calculated beforehand in the DFT code, with the same PAW files. A threshold shift is the vacuum step of a blank, which is the same stack with a layer of HfO₂, less this stack's.", "check_against_measurements": "This method missed its check: for six elements, differences between mean shifts were 0.32 V off, where 0.25 was allowed and predicting no change gives 0.44. That supports a large change's direction, and not its size. The other quantities are unchecked. No measured shift was compared for B. No measured shift was compared for Nb.", "limits": "There is no silicon channel, gate metal or fixed charge, and the layer was put at the interface by hand. The potentials have no explicit long-range electrostatics. PET-MAD's energies favour large dipoles more than r²SCAN's do, so it probably exaggerates differences between layers. The slab's free faces can set its gap. The melt's height is fixed by an assumed volume for each oxide, which the added thickness mostly repeats.", "note": "This is one small glass. Its step scatters from glass to glass by 0.6 to 1.2 V, depending on the layer, so only the mean of many is a prediction. A state's shares are as the DFT code divides it among the atoms, and another division would give other shares.", "zero_of_the_shifts": "The blank only adds HfO₂ to HfO₂, which should shift nothing, yet its vacuum step lies 0.26 ± 0.05 V from that of the stack with no layer, for an unknown cause. So the zero of these shifts is unsure by about that much, and those from the blank were mostly more negative than the measured ones. This layer's mean shift is negative from the blank and positive from the stack with no layer, so the calculation doesn't show which way it moves a threshold.", "threshold_shift_of_all_cells_V": {"mean": -0.099, "standard_error": 0.079, "cells": 126, "mean_from_the_stack_with_no_layer": 0.168}, "r2SCAN": {"vacuum_step_hafnia_less_silica_eV": -1.688, "slab_gap_eV": 3.455, "highest_filled_state_shares": {"Si": 0.0, "O": 0.94, "Hf": 0.04, "B": 0.02, "Nb": 0.0}, "lowest_empty_state_shares": {"Si": 0.0, "O": 0.37, "Hf": 0.11, "B": 0.0, "Nb": 0.52}, "threshold_shift_V": 0.144, "largest_force_left_eV_per_angstrom": 0.737, "dopants": {"B": {"effective_coordination_number": 3.12, "oxygen_bond_angstrom": 1.384, "share_of_its_oxygens_on_Si": 0.14, "share_of_its_oxygens_on_Hf": 0.5}, "Nb": {"effective_coordination_number": 4.76, "oxygen_bond_angstrom": 1.919, "share_of_its_oxygens_on_Si": 0.1, "share_of_its_oxygens_on_Hf": 0.8}}, "Si_O_Si_bridges": 46, "oxygens_on_one_Si": 4, "O_O_bonds": 0}, "structure_from_the_learned_potentials": {"cell_angstrom": [10.5, 10.5, 29.0], "elements": "Si O Si Si Si O O O O Si O O Si O O O O O Si O O Si O O Si Si O Si O Si O O O O Si O O Si O Si O O O Si Si O Si Si Si O Si O O O Si O O O O O O O O Si O O O O O Si O O Hf O Hf O O O O O O Hf O O O Hf Hf O Hf O O Hf Hf Hf O O Hf O Hf O O Hf Hf Hf O Hf O O O Hf O O Hf Hf Hf O O O O O O Hf O O Hf O O O O O O O O O O Hf O O Hf Hf O O O O O B O O Nb O O B O B O O B O O B O O O O Nb B", "tags": "0000100111000100000111001101100111011011100001101100001110011011110010002212121222122121222221112111211221222211221221211221112222211111121111111111111111111111111111", "positions_angstrom": [[8.664, 9.329, 6.387], [10.185, 8.838, 6.326], [7.684, 6.596, 6.24], [7.259, 2.282, 8.666], [7.788, 8.768, 11.736], [2.057, 10.131, 6.308], [5.978, 1.662, 7.872], [2.532, 5.377, 11.245], [1.394, 0.902, 12.758], [2.84, 2.387, 9.227], [9.453, 3.037, 5.393], [3.985, 9.291, 7.783], [4.941, 5.082, 6.413], [10.137, 10.382, 9.649], [10.035, 4.465, 7.642], [1.264, 8.725, 8.372], [8.048, 9.364, 7.907], [1.68, 3.224, 8.439], [7.469, 8.053, 8.706], [3.81, 10.416, 12.362], [3.633, 7.482, 9.962], [2.467, 0.497, 11.623], [6.226, 5.941, 5.897], [8.746, 0.332, 5.776], [5.256, 4.438, 9.394], [3.794, 6.382, 11.183], [8.416, 2.32, 7.55], [9.103, 0.71, 10.597], [4.152, 3.272, 9.445], [5.539, 1.998, 6.326], [4.389, 0.881, 6.056], [0.15, 5.963, 12.398], [0.198, 8.074, 10.865], [7.854, 1.32, 9.8], [3.386, 0.126, 7.097], [2.557, 1.845, 10.728], [0.358, 4.831, 10.063], [2.026, 5.938, 6.26], [8.542, 10.196, 11.724], [5.241, 10.164, 11.608], [6.728, 3.705, 9.303], [6.88, 1.986, 5.403], [7.811, 8.13, 5.638], [4.512, 8.522, 9.084], [0.859, 4.606, 8.556], [9.868, 1.908, 11.345], [0.303, 2.125, 12.654], [1.22, 8.806, 6.75], [1.019, 4.912, 11.541], [5.067, 5.458, 10.667], [9.922, 4.499, 6.013], [8.8, 5.603, 5.618], [1.813, 5.718, 7.861], [5.887, 7.891, 8.566], [10.286, 7.526, 12.349], [1.008, 3.558, 12.404], [6.26, 9.043, 12.238], [4.932, 5.23, 8.017], [3.539, 5.602, 5.795], [2.024, 9.815, 10.63], [9.98, 2.046, 14.02], [0.9, 5.006, 5.497], [4.952, 9.751, 10.091], [0.76, 9.218, 9.838], [7.837, 8.118, 10.253], [8.689, 7.767, 12.63], [4.967, 3.49, 6.102], [1.839, 7.519, 6.007], [0.56, 8.2, 13.627], [8.409, 1.913, 5.979], [7.998, 6.759, 7.854], [3.024, 1.074, 8.341], [6.308, 5.285, 22.081], [7.419, 3.535, 21.791], [4.777, 3.638, 19.398], [10.141, 0.032, 21.593], [8.433, 5.542, 16.074], [7.75, 1.786, 23.605], [8.814, 8.793, 19.965], [4.941, 1.782, 23.557], [10.14, 3.528, 21.589], [3.643, 0.032, 23.18], [6.002, 7.245, 17.718], [2.171, 0.031, 21.788], [7.421, 0.037, 21.791], [9.953, 10.44, 19.486], [1.056, 1.782, 22.07], [8.67, 4.185, 18.622], [1.058, 8.782, 22.073], [2.499, 8.783, 23.602], [2.498, 1.785, 23.596], [8.895, 3.532, 23.178], [1.058, 5.281, 22.071], [10.207, 3.462, 19.501], [6.022, 1.779, 19.96], [9.896, 7.331, 15.55], [6.308, 8.786, 22.079], [3.591, 8.731, 19.356], [7.415, 8.748, 18.496], [1.175, 7.077, 18.074], [4.892, 0.035, 21.597], [10.169, 7.151, 19.508], [10.111, 1.097, 15.714], [8.895, 0.034, 23.18], [7.752, 5.283, 23.607], [7.454, 1.694, 18.177], [10.193, 1.783, 23.549], [4.942, 5.284, 23.556], [2.17, 7.032, 21.789], [6.305, 1.785, 22.08], [0.832, 10.423, 17.904], [8.647, 1.997, 16.623], [3.644, 7.031, 23.181], [3.641, 3.532, 23.18], [4.71, 0.12, 19.404], [10.138, 7.031, 21.589], [4.942, 8.782, 23.552], [0.861, 8.818, 19.904], [2.498, 5.282, 23.602], [6.164, 0.027, 18.042], [3.554, 1.986, 19.337], [8.898, 7.032, 23.181], [7.752, 8.788, 23.606], [3.326, 0.16, 17.774], [2.022, 5.306, 17.362], [5.464, 5.36, 16.479], [4.89, 7.033, 21.596], [10.193, 5.28, 23.546], [4.89, 3.532, 21.597], [2.17, 3.534, 21.784], [10.194, 8.778, 23.549], [3.714, 3.928, 17.273], [5.102, 3.209, 15.499], [3.495, 5.26, 19.53], [0.894, 1.615, 19.825], [4.631, 6.914, 19.476], [0.444, 5.322, 19.99], [7.42, 7.036, 21.796], [2.234, 8.821, 17.843], [7.349, 5.31, 17.691], [6.088, 5.376, 19.808], [6.046, 8.762, 19.97], [10.071, 9.673, 15.245], [3.707, 6.831, 17.491], [1.34, 3.531, 18.251], [10.34, 8.41, 14.85], [6.249, 3.41, 17.947], [8.632, 10.242, 17.924], [3.244, 7.368, 14.604], [6.162, 1.491, 14.12], [5.4, 3.181, 13.024], [5.89, 1.887, 12.799], [8.881, 1.735, 19.594], [9.721, 6.014, 15.98], [3.758, 7.114, 12.667], [5.922, 1.151, 11.681], [4.975, 6.763, 16.743], [4.89, 7.436, 15.465], [0.279, 5.267, 16.401], [5.554, 2.737, 14.352], [8.491, 6.933, 18.38], [2.642, 5.825, 15.284], [2.421, 8.599, 15.774], [1.403, 1.818, 16.323], [2.006, 1.596, 18.079], [4.775, 4.134, 16.437]]}, "structure_after_r2SCAN": {"cell_angstrom": [10.5, 10.5, 29.0], "elements": "Si O Si Si Si O O O O Si O O Si O O O O O Si O O Si O O Si Si O Si O Si O O O O Si O O Si O Si O O O Si Si O Si Si Si O Si O O O Si O O O O O O O O Si O O O O O Si O O Hf O Hf O O O O O O Hf O O O Hf Hf O Hf O O Hf Hf Hf O O Hf O Hf O O Hf Hf Hf O Hf O O O Hf O O Hf Hf Hf O O O O O O Hf O O Hf O O O O O O O O O O Hf O O Hf Hf O O O O O B O O Nb O O B O B O O B O O B O O O O Nb B", "tags": "0000100111000100000111001101100111011011100001101100001110011011110010002212121222122121222221112111211221222211221221211221112222211111121111111111111111111111111111", "positions_angstrom": [[8.664, 9.329, 6.387], [10.185, 8.838, 6.326], [7.684, 6.596, 6.24], [7.259, 2.282, 8.666], [7.836, 8.783, 11.731], [2.057, 10.131, 6.308], [5.978, 1.662, 7.872], [2.579, 5.433, 11.276], [1.456, 0.97, 12.748], [2.852, 2.392, 9.222], [9.453, 3.037, 5.393], [3.985, 9.291, 7.783], [4.941, 5.082, 6.413], [10.171, 10.439, 9.632], [10.035, 4.465, 7.642], [1.264, 8.725, 8.372], [8.048, 9.364, 7.907], [1.68, 3.224, 8.439], [7.469, 8.053, 8.706], [3.821, 10.349, 12.403], [3.574, 7.439, 9.814], [2.504, 0.485, 11.627], [6.226, 5.941, 5.897], [8.746, 0.332, 5.776], [5.276, 4.432, 9.376], [3.837, 6.403, 11.056], [8.416, 2.32, 7.55], [9.131, 0.745, 10.589], [4.163, 3.278, 9.431], [5.539, 1.998, 6.326], [4.389, 0.881, 6.056], [0.213, 6.027, 12.401], [0.148, 8.038, 10.721], [7.869, 1.348, 9.811], [3.386, 0.126, 7.097], [2.627, 1.822, 10.724], [0.393, 4.864, 10.07], [2.026, 5.938, 6.26], [8.571, 10.217, 11.698], [5.248, 10.1, 11.633], [6.745, 3.708, 9.291], [6.88, 1.986, 5.403], [7.811, 8.13, 5.638], [4.512, 8.522, 9.084], [0.859, 4.606, 8.556], [9.887, 1.93, 11.362], [0.346, 2.179, 12.645], [1.22, 8.806, 6.75], [1.063, 4.965, 11.542], [5.115, 5.493, 10.607], [9.922, 4.499, 6.013], [8.8, 5.603, 5.618], [1.813, 5.718, 7.861], [5.887, 7.891, 8.566], [10.352, 7.583, 12.254], [1.056, 3.602, 12.38], [6.312, 9.034, 12.267], [4.932, 5.23, 8.017], [3.539, 5.602, 5.795], [2.008, 9.794, 10.669], [10.138, 2.068, 14.078], [0.9, 5.006, 5.497], [4.938, 9.698, 10.128], [0.76, 9.242, 9.818], [7.832, 8.117, 10.257], [8.775, 7.821, 12.628], [4.967, 3.49, 6.102], [1.839, 7.519, 6.007], [0.754, 8.435, 13.299], [8.409, 1.913, 5.979], [7.998, 6.759, 7.854], [3.024, 1.074, 8.341], [6.873, 5.787, 21.558], [7.984, 4.037, 21.267], [5.325, 4.132, 18.867], [10.706, 0.534, 21.07], [8.999, 5.742, 15.792], [8.315, 2.288, 23.081], [9.365, 9.355, 19.371], [5.506, 2.284, 23.033], [10.705, 4.03, 21.066], [4.208, 0.534, 22.656], [6.571, 7.849, 17.222], [2.736, 0.533, 21.264], [7.986, 0.539, 21.268], [10.515, 10.989, 19.008], [1.621, 2.284, 21.547], [8.966, 4.722, 18.558], [1.623, 9.284, 21.549], [3.064, 9.285, 23.079], [3.064, 2.287, 23.072], [9.461, 4.034, 22.654], [1.623, 5.783, 21.548], [10.711, 3.917, 18.859], [6.625, 2.332, 19.454], [10.501, 7.49, 15.31], [6.874, 9.288, 21.556], [4.156, 9.269, 18.935], [7.986, 9.297, 17.934], [1.744, 7.626, 17.606], [5.457, 0.537, 21.073], [10.73, 7.635, 18.982], [10.696, 1.254, 15.763], [9.46, 0.536, 22.656], [8.317, 5.785, 23.084], [8.087, 2.284, 17.85], [10.758, 2.285, 23.026], [5.507, 5.786, 23.032], [2.735, 7.534, 21.266], [6.87, 2.287, 21.557], [1.382, 10.9, 17.396], [9.975, 2.784, 16.976], [4.209, 7.533, 22.658], [4.206, 4.034, 22.656], [5.295, 0.621, 18.896], [10.704, 7.533, 21.066], [5.507, 9.284, 23.029], [1.403, 9.334, 19.408], [3.064, 5.784, 23.078], [6.799, 0.586, 17.587], [4.172, 2.445, 18.875], [9.463, 7.535, 22.657], [8.317, 9.291, 23.083], [3.938, 0.634, 17.282], [2.632, 5.784, 17.17], [6.002, 5.91, 16.203], [5.456, 7.535, 21.073], [10.759, 5.782, 23.022], [5.456, 4.035, 21.074], [2.736, 4.036, 21.261], [10.759, 9.28, 23.025], [4.32, 4.344, 16.853], [5.611, 4.048, 14.866], [4.024, 5.796, 18.996], [1.46, 2.068, 19.32], [5.214, 7.484, 18.986], [1.06, 5.802, 19.393], [7.985, 7.538, 21.273], [2.825, 9.331, 17.364], [7.842, 5.818, 17.349], [6.596, 5.89, 19.295], [6.638, 9.25, 19.438], [10.587, 9.845, 15.11], [4.277, 7.438, 17.057], [2.072, 3.941, 17.878], [10.781, 8.618, 14.614], [6.806, 3.858, 17.389], [9.218, 10.866, 17.288], [3.695, 7.72, 14.299], [6.311, 1.846, 13.957], [5.7, 3.354, 12.524], [6.026, 1.994, 12.587], [9.378, 2.172, 19.36], [10.272, 6.229, 15.801], [3.976, 7.288, 12.43], [5.909, 1.07, 11.63], [5.541, 7.315, 16.296], [5.413, 7.87, 14.994], [0.747, 5.545, 16.448], [5.876, 3.193, 13.903], [9.036, 7.446, 17.886], [3.079, 6.231, 15.101], [2.883, 9.063, 15.312], [2.069, 2.192, 15.827], [2.61, 2.092, 17.592], [5.357, 4.679, 16.024]]}, "run_times": ["melt and quench of 2 cells with the learned potential PET-MAD, 64 runs (166 atoms): 2,622 to 7,358 s each on 4 vCPUs (AMD EPYC, Intel Xeon).", "r²SCAN relaxation, 128 runs (166 atoms): 108 to 1,376 s each on 16 vCPUs (AMD EPYC, Intel Xeon).", "HSE06 single point, 4 runs (166 atoms): 600 to 848 s each on 16 vCPUs (AMD EPYC, Intel Xeon)."]}